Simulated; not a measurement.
{"series": "H, at the vacancy that O201 leaves in a stack of amorphous HfO₂ on amorphous Al₂O₃, and in stacks made from the same glass, by the share of Zr among Hf and Zr", "what_changes": "the share of Zr among Hf and Zr, and with it the glass's own bonds and built-in field, as it rearranged when its cations were replaced. So a change between members is partly an accident of this small cell, and needn't have the sign of the mean over a film", "about": "These values are gathered from the members' own records, and the series may have further members that aren't given here. A pair of members is compared in the methods that have both. The methods disagree on it if two put it in opposite orders, each by more than any stated margin, and it's otherwise too close to tell if one is within that margin. Signs are counted likewise. A percentage is null where the mean size is within the margin. Agreement between methods doesn't show that they're right.", "quantities": [{"quantity": "the binding energy against the free atoms or radicals, in eV, with the Fermi level at mid-gap in the material that each member names", "methods_and_checks": [{"for": ["0%: a vacancy of O, with amorphous HfO₂"], "about": "Plane-wave PAW DFT, with waves that fade out about a cutoff of 510 eV and end at 561, the one k-point (¼, ¼, ¼) and 0.01 eV of Gaussian smearing. The meta-GGA r²SCAN and the screened hybrid HSE06 each relaxed all the atoms, at a fixed lattice. The learned potential PET-MAD proposed the forms. Each defect is in its lowest held charge, and a group such as OH is whole unless a note says otherwise. A layer's band edges are calculated apart, in the same functional on a k-mesh, and lined up by the potential at its inner atoms. They are the bulk material's, and lack a thin layer's confinement, though a monolayer's are those of the lone sheet. A crystal's have r²SCAN's shift from spin–orbit coupling, which nothing else has, and a glass's lie in the tails of its bands. Against 10 measured activation energies of H₂'s reaction with dangling bonds and of the H's loss, with zero-point terms, HSE06 was 0.35 eV off on average (16% of their size). That missed our marks, but beat predicting no change between like cases. The others' mean misses were: HISS 0.36 eV (17%), r²SCAN 0.39 eV (18%). At the Si and Ge of a channel, its barriers counted from H₂ in the gas were on average 0.33 eV too low (21%), and its energies to free an H atom 0.48 eV too high (18%). Some of the measured barriers count from H₂ dissolved in the oxide, which could move that first error by 0.1 eV (6%) either way. Those are all in Si, SiGe, SiC or SiO₂, and no other material's, passivant's or step's energy was checked. r²SCAN's anharmonic X–H stretches were on average 2.6% from 12 measured ones, some of them on free surfaces. That failed our check, as it did no better between like cases than predicting no change. Against 10 measured levels of dangling bonds at Si and SiC under SiO₂, HSE06 was 0.58 eV off on average (28% of the gap). That failed our check, as it did no better between like cases than predicting no change. On Si its +1/0 levels were on average 0.31 eV too low (28%), and its 0/−1 levels 0.13 eV too high (12%). On SiC those of a C adatom over a second-layer C, which may not be the measured centre, were 2.01 eV too high (62%). Against 46 measured levels of main-group defects in bulk crystals, placed in the middle of such stacks' channels, HSE06 gave a value for 43, and was 0.13 eV off on average (7% of the gap). That missed our marks, but beat predicting no change between like cases. Against 24 measured levels of transition metals placed likewise, HSE06 was 0.18 eV off on average (13% of the gap). That passed our check. Against 9 measured levels in insulators, which are less surely assigned, HSE06 gave a value for 7, and was 0.54 eV off on average (8% of the insulator's calculated gap), mostly too low. That missed our marks, but beat predicting no change between like cases. Against 36 measured valence offsets at insulators, HSE06 was 0.73 eV off on average (36% of their size), mostly too low. That missed our marks, but beat predicting no change between like cases. HSE06's isotropic hyperfine couplings were a median of 22% from 9 measured ones. That missed our marks, but beat predicting no change between like cases. For amorphous HfO₂ on amorphous Al₂O₃, the HSE06 barrier for electrons from amorphous HfO₂ into amorphous Al₂O₃, as a mean over its interfaces, is 0.35 eV (126%) under the difference of their measured barriers on Si, and has the opposite sign, so which side's band edge is the higher is probably wrong here."}, {"for": ["100%: a vacancy of O, with amorphous ZrO₂"], "about": "Plane-wave PAW DFT, with waves that fade out about a cutoff of 510 eV and end at 561, the one k-point (¼, ¼, ¼) and 0.01 eV of Gaussian smearing. The meta-GGA r²SCAN and the screened hybrid HSE06 each relaxed all the atoms, at a fixed lattice. The learned potential PET-MAD proposed the forms. Each defect is in its lowest held charge, and a group such as OH is whole unless a note says otherwise. A layer's band edges are calculated apart, in the same functional on a k-mesh, and lined up by the potential at its inner atoms. They are the bulk material's, and lack a thin layer's confinement, though a monolayer's are those of the lone sheet. A crystal's have r²SCAN's shift from spin–orbit coupling, which nothing else has, and a glass's lie in the tails of its bands. Against 10 measured activation energies of H₂'s reaction with dangling bonds and of the H's loss, with zero-point terms, HSE06 was 0.35 eV off on average (16% of their size). That missed our marks, but beat predicting no change between like cases. The others' mean misses were: HISS 0.36 eV (17%), r²SCAN 0.39 eV (18%). At the Si and Ge of a channel, its barriers counted from H₂ in the gas were on average 0.33 eV too low (21%), and its energies to free an H atom 0.48 eV too high (18%). Some of the measured barriers count from H₂ dissolved in the oxide, which could move that first error by 0.1 eV (6%) either way. Those are all in Si, SiGe, SiC or SiO₂, and no other material's, passivant's or step's energy was checked. r²SCAN's anharmonic X–H stretches were on average 2.6% from 12 measured ones, some of them on free surfaces. That failed our check, as it did no better between like cases than predicting no change. Against 10 measured levels of dangling bonds at Si and SiC under SiO₂, HSE06 was 0.58 eV off on average (28% of the gap). That failed our check, as it did no better between like cases than predicting no change. On Si its +1/0 levels were on average 0.31 eV too low (28%), and its 0/−1 levels 0.13 eV too high (12%). On SiC those of a C adatom over a second-layer C, which may not be the measured centre, were 2.01 eV too high (62%). Against 46 measured levels of main-group defects in bulk crystals, placed in the middle of such stacks' channels, HSE06 gave a value for 43, and was 0.13 eV off on average (7% of the gap). That missed our marks, but beat predicting no change between like cases. Against 24 measured levels of transition metals placed likewise, HSE06 was 0.18 eV off on average (13% of the gap). That passed our check. Against 9 measured levels in insulators, which are less surely assigned, HSE06 gave a value for 7, and was 0.54 eV off on average (8% of the insulator's calculated gap), mostly too low. That missed our marks, but beat predicting no change between like cases. Against 36 measured valence offsets at insulators, HSE06 was 0.73 eV off on average (36% of their size), mostly too low. That missed our marks, but beat predicting no change between like cases. HSE06's isotropic hyperfine couplings were a median of 22% from 9 measured ones. That missed our marks, but beat predicting no change between like cases."}], "members": [{"member": "0%: a vacancy of O, with amorphous HfO₂", "note": "At mid-gap HSE06 has the charge +2 when bare, and +1 with the passivant. In HSE06's charge +3 the passivant has left the vacancy's neighbours, and bonds only to O245. The vacancy has itself moved or spread, so that charge's energies and levels include a rearrangement, which the bare defect's may lack. In HSE06's charge +2 the passivant has left the vacancy's neighbours, and bonds only to O245. The vacancy has itself moved or spread, so that charge's energies and levels include a rearrangement, which the bare defect's may lack. Bare: In charge +2 the atoms ended in different forms in HSE06 and r²SCAN, so part of their difference is one of structure. With the passivant: In r²SCAN charge +3 lies 1.08 eV lower, by its relaxation alone, once the defect has moved to a site nearby, which isn't counted here. With the passivant: In HSE06 these atoms have left their sites in the clean stack, by up to 1.5 Å: in charge +3 and +2, O245. The energies and levels of such a charge include that rearrangement. With the passivant: In charge +2 and −1 the atoms ended in different forms in HSE06 and r²SCAN, so part of their difference is one of structure. With the passivant: In HSE06's charge −1 the stack has rebonded well beyond the defect, and an atom over 5 Å away has moved by over 1 Å. Its energy and levels include that rearrangement.", "HSE06": 2.7, "HISS": 2.56, "r²SCAN": 3.1}, {"member": "100%: a vacancy of O, with amorphous ZrO₂", "note": "At mid-gap HSE06 has the charge +2 when bare, and +3 with the passivant. Bare: In HSE06's charge +2 the atoms that have moved or rebonded reach nearly or right across the cell, so that form may need its own periodic images. In HSE06's charge +3 the passivant has left the vacancy's neighbours, and bonds only to O243. That charge's energies and levels are those of the open vacancy with the passivant beside it. Bare: In HSE06 these atoms have left their sites in the clean stack, by up to 1.7 Å: in charge +2, +1 and 0, O208. The energies and levels of such a charge include that rearrangement. Bare: In HSE06's charge +2, +1 and 0 the stack has rebonded well beyond the defect, and an atom over 5 Å away has moved by over 1 Å. Its energy and levels include that rearrangement. With the passivant: In r²SCAN charge +3 lies 1.28 eV lower, by its relaxation alone, once the defect has moved to a site nearby, which isn't counted here. With the passivant: In r²SCAN charge +1 lies 0.20 eV lower, by its relaxation alone, once the defect has moved to a site nearby, which isn't counted here. With the passivant: In HSE06 these atoms have left their sites in the clean stack, by up to 1.7 Å: in charge +3, Al158 and O208. The energies and levels of such a charge include that rearrangement. With the passivant: In HSE06's charge +3 the stack has rebonded well beyond the defect, and an atom over 5 Å away has moved by over 1 Å. Its energy and levels include that rearrangement.", "HSE06": 2.45, "HISS": 2.58}]}, {"quantity": "the energy that passivation takes up, in eV, with atoms exchanged with their elements and the Fermi level at mid-gap in the material that each member names", "methods_and_checks": [{"for": ["0%: a vacancy of O, with amorphous HfO₂"], "about": "Plane-wave PAW DFT, with waves that fade out about a cutoff of 510 eV and end at 561, the one k-point (¼, ¼, ¼) and 0.01 eV of Gaussian smearing. The meta-GGA r²SCAN and the screened hybrid HSE06 each relaxed all the atoms, at a fixed lattice. The learned potential PET-MAD proposed the forms. Each defect is in its lowest held charge, and a group such as OH is whole unless a note says otherwise. A layer's band edges are calculated apart, in the same functional on a k-mesh, and lined up by the potential at its inner atoms. They are the bulk material's, and lack a thin layer's confinement, though a monolayer's are those of the lone sheet. A crystal's have r²SCAN's shift from spin–orbit coupling, which nothing else has, and a glass's lie in the tails of its bands. Against 10 measured activation energies of H₂'s reaction with dangling bonds and of the H's loss, with zero-point terms, HSE06 was 0.35 eV off on average (16% of their size). That missed our marks, but beat predicting no change between like cases. The others' mean misses were: HISS 0.36 eV (17%), r²SCAN 0.39 eV (18%). At the Si and Ge of a channel, its barriers counted from H₂ in the gas were on average 0.33 eV too low (21%), and its energies to free an H atom 0.48 eV too high (18%). Some of the measured barriers count from H₂ dissolved in the oxide, which could move that first error by 0.1 eV (6%) either way. Those are all in Si, SiGe, SiC or SiO₂, and no other material's, passivant's or step's energy was checked. r²SCAN's anharmonic X–H stretches were on average 2.6% from 12 measured ones, some of them on free surfaces. That failed our check, as it did no better between like cases than predicting no change. Against 10 measured levels of dangling bonds at Si and SiC under SiO₂, HSE06 was 0.58 eV off on average (28% of the gap). That failed our check, as it did no better between like cases than predicting no change. On Si its +1/0 levels were on average 0.31 eV too low (28%), and its 0/−1 levels 0.13 eV too high (12%). On SiC those of a C adatom over a second-layer C, which may not be the measured centre, were 2.01 eV too high (62%). Against 46 measured levels of main-group defects in bulk crystals, placed in the middle of such stacks' channels, HSE06 gave a value for 43, and was 0.13 eV off on average (7% of the gap). That missed our marks, but beat predicting no change between like cases. Against 24 measured levels of transition metals placed likewise, HSE06 was 0.18 eV off on average (13% of the gap). That passed our check. Against 9 measured levels in insulators, which are less surely assigned, HSE06 gave a value for 7, and was 0.54 eV off on average (8% of the insulator's calculated gap), mostly too low. That missed our marks, but beat predicting no change between like cases. Against 36 measured valence offsets at insulators, HSE06 was 0.73 eV off on average (36% of their size), mostly too low. That missed our marks, but beat predicting no change between like cases. HSE06's isotropic hyperfine couplings were a median of 22% from 9 measured ones. That missed our marks, but beat predicting no change between like cases. For amorphous HfO₂ on amorphous Al₂O₃, the HSE06 barrier for electrons from amorphous HfO₂ into amorphous Al₂O₃, as a mean over its interfaces, is 0.35 eV (126%) under the difference of their measured barriers on Si, and has the opposite sign, so which side's band edge is the higher is probably wrong here."}, {"for": ["100%: a vacancy of O, with amorphous ZrO₂"], "about": "Plane-wave PAW DFT, with waves that fade out about a cutoff of 510 eV and end at 561, the one k-point (¼, ¼, ¼) and 0.01 eV of Gaussian smearing. The meta-GGA r²SCAN and the screened hybrid HSE06 each relaxed all the atoms, at a fixed lattice. The learned potential PET-MAD proposed the forms. Each defect is in its lowest held charge, and a group such as OH is whole unless a note says otherwise. A layer's band edges are calculated apart, in the same functional on a k-mesh, and lined up by the potential at its inner atoms. They are the bulk material's, and lack a thin layer's confinement, though a monolayer's are those of the lone sheet. A crystal's have r²SCAN's shift from spin–orbit coupling, which nothing else has, and a glass's lie in the tails of its bands. Against 10 measured activation energies of H₂'s reaction with dangling bonds and of the H's loss, with zero-point terms, HSE06 was 0.35 eV off on average (16% of their size). That missed our marks, but beat predicting no change between like cases. The others' mean misses were: HISS 0.36 eV (17%), r²SCAN 0.39 eV (18%). At the Si and Ge of a channel, its barriers counted from H₂ in the gas were on average 0.33 eV too low (21%), and its energies to free an H atom 0.48 eV too high (18%). Some of the measured barriers count from H₂ dissolved in the oxide, which could move that first error by 0.1 eV (6%) either way. Those are all in Si, SiGe, SiC or SiO₂, and no other material's, passivant's or step's energy was checked. r²SCAN's anharmonic X–H stretches were on average 2.6% from 12 measured ones, some of them on free surfaces. That failed our check, as it did no better between like cases than predicting no change. Against 10 measured levels of dangling bonds at Si and SiC under SiO₂, HSE06 was 0.58 eV off on average (28% of the gap). That failed our check, as it did no better between like cases than predicting no change. On Si its +1/0 levels were on average 0.31 eV too low (28%), and its 0/−1 levels 0.13 eV too high (12%). On SiC those of a C adatom over a second-layer C, which may not be the measured centre, were 2.01 eV too high (62%). Against 46 measured levels of main-group defects in bulk crystals, placed in the middle of such stacks' channels, HSE06 gave a value for 43, and was 0.13 eV off on average (7% of the gap). That missed our marks, but beat predicting no change between like cases. Against 24 measured levels of transition metals placed likewise, HSE06 was 0.18 eV off on average (13% of the gap). That passed our check. Against 9 measured levels in insulators, which are less surely assigned, HSE06 gave a value for 7, and was 0.54 eV off on average (8% of the insulator's calculated gap), mostly too low. That missed our marks, but beat predicting no change between like cases. Against 36 measured valence offsets at insulators, HSE06 was 0.73 eV off on average (36% of their size), mostly too low. That missed our marks, but beat predicting no change between like cases. HSE06's isotropic hyperfine couplings were a median of 22% from 9 measured ones. That missed our marks, but beat predicting no change between like cases."}], "members": [{"member": "0%: a vacancy of O, with amorphous HfO₂", "note": "At mid-gap HSE06 has the charge +2 when bare, and +1 with the passivant. In HSE06's charge +3 the passivant has left the vacancy's neighbours, and bonds only to O245. The vacancy has itself moved or spread, so that charge's energies and levels include a rearrangement, which the bare defect's may lack. In HSE06's charge +2 the passivant has left the vacancy's neighbours, and bonds only to O245. The vacancy has itself moved or spread, so that charge's energies and levels include a rearrangement, which the bare defect's may lack. Bare: In charge +2 the atoms ended in different forms in HSE06 and r²SCAN, so part of their difference is one of structure. With the passivant: In r²SCAN charge +3 lies 1.08 eV lower, by its relaxation alone, once the defect has moved to a site nearby, which isn't counted here. With the passivant: In HSE06 these atoms have left their sites in the clean stack, by up to 1.5 Å: in charge +3 and +2, O245. The energies and levels of such a charge include that rearrangement. With the passivant: In charge +2 and −1 the atoms ended in different forms in HSE06 and r²SCAN, so part of their difference is one of structure. With the passivant: In HSE06's charge −1 the stack has rebonded well beyond the defect, and an atom over 5 Å away has moved by over 1 Å. Its energy and levels include that rearrangement.", "HISS": -0.3, "r²SCAN": -0.76}, {"member": "100%: a vacancy of O, with amorphous ZrO₂", "note": "At mid-gap HSE06 has the charge +2 when bare, and +3 with the passivant. Bare: In HSE06's charge +2 the atoms that have moved or rebonded reach nearly or right across the cell, so that form may need its own periodic images. In HSE06's charge +3 the passivant has left the vacancy's neighbours, and bonds only to O243. That charge's energies and levels are those of the open vacancy with the passivant beside it. Bare: In HSE06 these atoms have left their sites in the clean stack, by up to 1.7 Å: in charge +2, +1 and 0, O208. The energies and levels of such a charge include that rearrangement. Bare: In HSE06's charge +2, +1 and 0 the stack has rebonded well beyond the defect, and an atom over 5 Å away has moved by over 1 Å. Its energy and levels include that rearrangement. With the passivant: In r²SCAN charge +3 lies 1.28 eV lower, by its relaxation alone, once the defect has moved to a site nearby, which isn't counted here. With the passivant: In r²SCAN charge +1 lies 0.20 eV lower, by its relaxation alone, once the defect has moved to a site nearby, which isn't counted here. With the passivant: In HSE06 these atoms have left their sites in the clean stack, by up to 1.7 Å: in charge +3, Al158 and O208. The energies and levels of such a charge include that rearrangement. With the passivant: In HSE06's charge +3 the stack has rebonded well beyond the defect, and an atom over 5 Å away has moved by over 1 Å. Its energy and levels include that rearrangement.", "r²SCAN": 0.09}]}, {"quantity": "the level +3/+1 with the passivant, in eV over the valence edge of the material that each member names", "methods_and_checks": [{"for": ["0%: a vacancy of O, with amorphous HfO₂"], "about": "Plane-wave PAW DFT, with waves that fade out about a cutoff of 510 eV and end at 561, the one k-point (¼, ¼, ¼) and 0.01 eV of Gaussian smearing. The meta-GGA r²SCAN and the screened hybrid HSE06 each relaxed all the atoms, at a fixed lattice. The learned potential PET-MAD proposed the forms. Each defect is in its lowest held charge, and a group such as OH is whole unless a note says otherwise. A layer's band edges are calculated apart, in the same functional on a k-mesh, and lined up by the potential at its inner atoms. They are the bulk material's, and lack a thin layer's confinement, though a monolayer's are those of the lone sheet. A crystal's have r²SCAN's shift from spin–orbit coupling, which nothing else has, and a glass's lie in the tails of its bands. Against 10 measured activation energies of H₂'s reaction with dangling bonds and of the H's loss, with zero-point terms, HSE06 was 0.35 eV off on average (16% of their size). That missed our marks, but beat predicting no change between like cases. The others' mean misses were: HISS 0.36 eV (17%), r²SCAN 0.39 eV (18%). At the Si and Ge of a channel, its barriers counted from H₂ in the gas were on average 0.33 eV too low (21%), and its energies to free an H atom 0.48 eV too high (18%). Some of the measured barriers count from H₂ dissolved in the oxide, which could move that first error by 0.1 eV (6%) either way. Those are all in Si, SiGe, SiC or SiO₂, and no other material's, passivant's or step's energy was checked. r²SCAN's anharmonic X–H stretches were on average 2.6% from 12 measured ones, some of them on free surfaces. That failed our check, as it did no better between like cases than predicting no change. Against 10 measured levels of dangling bonds at Si and SiC under SiO₂, HSE06 was 0.58 eV off on average (28% of the gap). That failed our check, as it did no better between like cases than predicting no change. On Si its +1/0 levels were on average 0.31 eV too low (28%), and its 0/−1 levels 0.13 eV too high (12%). On SiC those of a C adatom over a second-layer C, which may not be the measured centre, were 2.01 eV too high (62%). Against 46 measured levels of main-group defects in bulk crystals, placed in the middle of such stacks' channels, HSE06 gave a value for 43, and was 0.13 eV off on average (7% of the gap). That missed our marks, but beat predicting no change between like cases. Against 24 measured levels of transition metals placed likewise, HSE06 was 0.18 eV off on average (13% of the gap). That passed our check. Against 9 measured levels in insulators, which are less surely assigned, HSE06 gave a value for 7, and was 0.54 eV off on average (8% of the insulator's calculated gap), mostly too low. That missed our marks, but beat predicting no change between like cases. Against 36 measured valence offsets at insulators, HSE06 was 0.73 eV off on average (36% of their size), mostly too low. That missed our marks, but beat predicting no change between like cases. HSE06's isotropic hyperfine couplings were a median of 22% from 9 measured ones. That missed our marks, but beat predicting no change between like cases. For amorphous HfO₂ on amorphous Al₂O₃, the HSE06 barrier for electrons from amorphous HfO₂ into amorphous Al₂O₃, as a mean over its interfaces, is 0.35 eV (126%) under the difference of their measured barriers on Si, and has the opposite sign, so which side's band edge is the higher is probably wrong here."}, {"for": ["100%: a vacancy of O, with amorphous ZrO₂"], "about": "Plane-wave PAW DFT, with waves that fade out about a cutoff of 510 eV and end at 561, the one k-point (¼, ¼, ¼) and 0.01 eV of Gaussian smearing. The meta-GGA r²SCAN and the screened hybrid HSE06 each relaxed all the atoms, at a fixed lattice. The learned potential PET-MAD proposed the forms. Each defect is in its lowest held charge, and a group such as OH is whole unless a note says otherwise. A layer's band edges are calculated apart, in the same functional on a k-mesh, and lined up by the potential at its inner atoms. They are the bulk material's, and lack a thin layer's confinement, though a monolayer's are those of the lone sheet. A crystal's have r²SCAN's shift from spin–orbit coupling, which nothing else has, and a glass's lie in the tails of its bands. Against 10 measured activation energies of H₂'s reaction with dangling bonds and of the H's loss, with zero-point terms, HSE06 was 0.35 eV off on average (16% of their size). That missed our marks, but beat predicting no change between like cases. The others' mean misses were: HISS 0.36 eV (17%), r²SCAN 0.39 eV (18%). At the Si and Ge of a channel, its barriers counted from H₂ in the gas were on average 0.33 eV too low (21%), and its energies to free an H atom 0.48 eV too high (18%). Some of the measured barriers count from H₂ dissolved in the oxide, which could move that first error by 0.1 eV (6%) either way. Those are all in Si, SiGe, SiC or SiO₂, and no other material's, passivant's or step's energy was checked. r²SCAN's anharmonic X–H stretches were on average 2.6% from 12 measured ones, some of them on free surfaces. That failed our check, as it did no better between like cases than predicting no change. Against 10 measured levels of dangling bonds at Si and SiC under SiO₂, HSE06 was 0.58 eV off on average (28% of the gap). That failed our check, as it did no better between like cases than predicting no change. On Si its +1/0 levels were on average 0.31 eV too low (28%), and its 0/−1 levels 0.13 eV too high (12%). On SiC those of a C adatom over a second-layer C, which may not be the measured centre, were 2.01 eV too high (62%). Against 46 measured levels of main-group defects in bulk crystals, placed in the middle of such stacks' channels, HSE06 gave a value for 43, and was 0.13 eV off on average (7% of the gap). That missed our marks, but beat predicting no change between like cases. Against 24 measured levels of transition metals placed likewise, HSE06 was 0.18 eV off on average (13% of the gap). That passed our check. Against 9 measured levels in insulators, which are less surely assigned, HSE06 gave a value for 7, and was 0.54 eV off on average (8% of the insulator's calculated gap), mostly too low. That missed our marks, but beat predicting no change between like cases. Against 36 measured valence offsets at insulators, HSE06 was 0.73 eV off on average (36% of their size), mostly too low. That missed our marks, but beat predicting no change between like cases. HSE06's isotropic hyperfine couplings were a median of 22% from 9 measured ones. That missed our marks, but beat predicting no change between like cases."}], "members": [{"member": "0%: a vacancy of O, with amorphous HfO₂", "note": "In HSE06's charge +3 the passivant has left the vacancy's neighbours, and bonds only to O245. The vacancy has itself moved or spread, so that charge's energies and levels include a rearrangement, which the bare defect's may lack. In HSE06's charge +2 the passivant has left the vacancy's neighbours, and bonds only to O245. The vacancy has itself moved or spread, so that charge's energies and levels include a rearrangement, which the bare defect's may lack. Bare: In charge +2 the atoms ended in different forms in HSE06 and r²SCAN, so part of their difference is one of structure. With the passivant: In r²SCAN charge +3 lies 1.08 eV lower, by its relaxation alone, once the defect has moved to a site nearby, which isn't counted here. With the passivant: In HSE06 these atoms have left their sites in the clean stack, by up to 1.5 Å: in charge +3 and +2, O245. The energies and levels of such a charge include that rearrangement. With the passivant: In charge +2 and −1 the atoms ended in different forms in HSE06 and r²SCAN, so part of their difference is one of structure. With the passivant: In HSE06's charge −1 the stack has rebonded well beyond the defect, and an atom over 5 Å away has moved by over 1 Å. Its energy and levels include that rearrangement.", "HSE06": 2.53, "HISS": 3.1, "TASK": 1.63, "r²SCAN": 1.62}, {"member": "100%: a vacancy of O, with amorphous ZrO₂", "note": "In HSE06's charge +3 the passivant has left the vacancy's neighbours, and bonds only to O243. That charge's energies and levels are those of the open vacancy with the passivant beside it. Bare: In HSE06 these atoms have left their sites in the clean stack, by up to 1.7 Å: in charge +2, +1 and 0, O208. The energies and levels of such a charge include that rearrangement. Bare: In HSE06's charge +2, +1 and 0 the stack has rebonded well beyond the defect, and an atom over 5 Å away has moved by over 1 Å. Its energy and levels include that rearrangement. With the passivant: In r²SCAN charge +3 lies 1.28 eV lower, by its relaxation alone, once the defect has moved to a site nearby, which isn't counted here. With the passivant: In r²SCAN charge +1 lies 0.20 eV lower, by its relaxation alone, once the defect has moved to a site nearby, which isn't counted here. With the passivant: In HSE06 these atoms have left their sites in the clean stack, by up to 1.7 Å: in charge +3, Al158 and O208. The energies and levels of such a charge include that rearrangement. With the passivant: In HSE06's charge +3 the stack has rebonded well beyond the defect, and an atom over 5 Å away has moved by over 1 Å. Its energy and levels include that rearrangement.", "HSE06": 2.98, "HISS": 3.52, "TASK": 2.15, "r²SCAN": 2.11}], "agreement": {"margin": 0.05, "HISS against HSE06": {"on_each_member's_sign": {"agree": 2, "disagree": 0}, "on_each_pair's_order": {"agree": 1, "disagree": 0}, "mean_difference": 0.555, "mean_absolute_difference_as_percent_of_the_mean_size": 20.1, "mean_absolute_difference_in_changes_between_members_as_percent_of_their_mean_size": 6.7}, "TASK against HSE06": {"on_each_member's_sign": {"agree": 2, "disagree": 0}, "on_each_pair's_order": {"agree": 1, "disagree": 0}, "mean_difference": -0.865, "mean_absolute_difference_as_percent_of_the_mean_size": 31.4, "mean_absolute_difference_in_changes_between_members_as_percent_of_their_mean_size": 15.6}, "r²SCAN against HSE06": {"on_each_member's_sign": {"agree": 2, "disagree": 0}, "on_each_pair's_order": {"agree": 1, "disagree": 0}, "mean_difference": -0.89, "mean_absolute_difference_as_percent_of_the_mean_size": 32.3, "mean_absolute_difference_in_changes_between_members_as_percent_of_their_mean_size": 8.9}}}, {"quantity": "the level +1/0 with the passivant, in eV over the valence edge of the material that each member names", "methods_and_checks": [{"for": ["0%: a vacancy of O, with amorphous HfO₂"], "about": "Plane-wave PAW DFT, with waves that fade out about a cutoff of 510 eV and end at 561, the one k-point (¼, ¼, ¼) and 0.01 eV of Gaussian smearing. The meta-GGA r²SCAN and the screened hybrid HSE06 each relaxed all the atoms, at a fixed lattice. The learned potential PET-MAD proposed the forms. Each defect is in its lowest held charge, and a group such as OH is whole unless a note says otherwise. A layer's band edges are calculated apart, in the same functional on a k-mesh, and lined up by the potential at its inner atoms. They are the bulk material's, and lack a thin layer's confinement, though a monolayer's are those of the lone sheet. A crystal's have r²SCAN's shift from spin–orbit coupling, which nothing else has, and a glass's lie in the tails of its bands. Against 10 measured activation energies of H₂'s reaction with dangling bonds and of the H's loss, with zero-point terms, HSE06 was 0.35 eV off on average (16% of their size). That missed our marks, but beat predicting no change between like cases. The others' mean misses were: HISS 0.36 eV (17%), r²SCAN 0.39 eV (18%). At the Si and Ge of a channel, its barriers counted from H₂ in the gas were on average 0.33 eV too low (21%), and its energies to free an H atom 0.48 eV too high (18%). Some of the measured barriers count from H₂ dissolved in the oxide, which could move that first error by 0.1 eV (6%) either way. Those are all in Si, SiGe, SiC or SiO₂, and no other material's, passivant's or step's energy was checked. r²SCAN's anharmonic X–H stretches were on average 2.6% from 12 measured ones, some of them on free surfaces. That failed our check, as it did no better between like cases than predicting no change. Against 10 measured levels of dangling bonds at Si and SiC under SiO₂, HSE06 was 0.58 eV off on average (28% of the gap). That failed our check, as it did no better between like cases than predicting no change. On Si its +1/0 levels were on average 0.31 eV too low (28%), and its 0/−1 levels 0.13 eV too high (12%). On SiC those of a C adatom over a second-layer C, which may not be the measured centre, were 2.01 eV too high (62%). Against 46 measured levels of main-group defects in bulk crystals, placed in the middle of such stacks' channels, HSE06 gave a value for 43, and was 0.13 eV off on average (7% of the gap). That missed our marks, but beat predicting no change between like cases. Against 24 measured levels of transition metals placed likewise, HSE06 was 0.18 eV off on average (13% of the gap). That passed our check. Against 9 measured levels in insulators, which are less surely assigned, HSE06 gave a value for 7, and was 0.54 eV off on average (8% of the insulator's calculated gap), mostly too low. That missed our marks, but beat predicting no change between like cases. Against 36 measured valence offsets at insulators, HSE06 was 0.73 eV off on average (36% of their size), mostly too low. That missed our marks, but beat predicting no change between like cases. HSE06's isotropic hyperfine couplings were a median of 22% from 9 measured ones. That missed our marks, but beat predicting no change between like cases. For amorphous HfO₂ on amorphous Al₂O₃, the HSE06 barrier for electrons from amorphous HfO₂ into amorphous Al₂O₃, as a mean over its interfaces, is 0.35 eV (126%) under the difference of their measured barriers on Si, and has the opposite sign, so which side's band edge is the higher is probably wrong here."}, {"for": ["100%: a vacancy of O, with amorphous ZrO₂"], "about": "Plane-wave PAW DFT, with waves that fade out about a cutoff of 510 eV and end at 561, the one k-point (¼, ¼, ¼) and 0.01 eV of Gaussian smearing. The meta-GGA r²SCAN and the screened hybrid HSE06 each relaxed all the atoms, at a fixed lattice. The learned potential PET-MAD proposed the forms. Each defect is in its lowest held charge, and a group such as OH is whole unless a note says otherwise. A layer's band edges are calculated apart, in the same functional on a k-mesh, and lined up by the potential at its inner atoms. They are the bulk material's, and lack a thin layer's confinement, though a monolayer's are those of the lone sheet. A crystal's have r²SCAN's shift from spin–orbit coupling, which nothing else has, and a glass's lie in the tails of its bands. Against 10 measured activation energies of H₂'s reaction with dangling bonds and of the H's loss, with zero-point terms, HSE06 was 0.35 eV off on average (16% of their size). That missed our marks, but beat predicting no change between like cases. The others' mean misses were: HISS 0.36 eV (17%), r²SCAN 0.39 eV (18%). At the Si and Ge of a channel, its barriers counted from H₂ in the gas were on average 0.33 eV too low (21%), and its energies to free an H atom 0.48 eV too high (18%). Some of the measured barriers count from H₂ dissolved in the oxide, which could move that first error by 0.1 eV (6%) either way. Those are all in Si, SiGe, SiC or SiO₂, and no other material's, passivant's or step's energy was checked. r²SCAN's anharmonic X–H stretches were on average 2.6% from 12 measured ones, some of them on free surfaces. That failed our check, as it did no better between like cases than predicting no change. Against 10 measured levels of dangling bonds at Si and SiC under SiO₂, HSE06 was 0.58 eV off on average (28% of the gap). That failed our check, as it did no better between like cases than predicting no change. On Si its +1/0 levels were on average 0.31 eV too low (28%), and its 0/−1 levels 0.13 eV too high (12%). On SiC those of a C adatom over a second-layer C, which may not be the measured centre, were 2.01 eV too high (62%). Against 46 measured levels of main-group defects in bulk crystals, placed in the middle of such stacks' channels, HSE06 gave a value for 43, and was 0.13 eV off on average (7% of the gap). That missed our marks, but beat predicting no change between like cases. Against 24 measured levels of transition metals placed likewise, HSE06 was 0.18 eV off on average (13% of the gap). That passed our check. Against 9 measured levels in insulators, which are less surely assigned, HSE06 gave a value for 7, and was 0.54 eV off on average (8% of the insulator's calculated gap), mostly too low. That missed our marks, but beat predicting no change between like cases. Against 36 measured valence offsets at insulators, HSE06 was 0.73 eV off on average (36% of their size), mostly too low. That missed our marks, but beat predicting no change between like cases. HSE06's isotropic hyperfine couplings were a median of 22% from 9 measured ones. That missed our marks, but beat predicting no change between like cases."}], "members": [{"member": "0%: a vacancy of O, with amorphous HfO₂", "note": "In HSE06 these two charges are never the lowest together. In HSE06's charge +3 the passivant has left the vacancy's neighbours, and bonds only to O245. The vacancy has itself moved or spread, so that charge's energies and levels include a rearrangement, which the bare defect's may lack. In HSE06's charge +2 the passivant has left the vacancy's neighbours, and bonds only to O245. The vacancy has itself moved or spread, so that charge's energies and levels include a rearrangement, which the bare defect's may lack. Bare: In charge +2 the atoms ended in different forms in HSE06 and r²SCAN, so part of their difference is one of structure. With the passivant: In r²SCAN charge +3 lies 1.08 eV lower, by its relaxation alone, once the defect has moved to a site nearby, which isn't counted here. With the passivant: In HSE06 these atoms have left their sites in the clean stack, by up to 1.5 Å: in charge +3 and +2, O245. The energies and levels of such a charge include that rearrangement. With the passivant: In charge +2 and −1 the atoms ended in different forms in HSE06 and r²SCAN, so part of their difference is one of structure. With the passivant: In HSE06's charge −1 the stack has rebonded well beyond the defect, and an atom over 5 Å away has moved by over 1 Å. Its energy and levels include that rearrangement.", "HSE06": 5.01, "HISS": 5.63, "TASK": 4.78, "r²SCAN": 4.2}, {"member": "100%: a vacancy of O, with amorphous ZrO₂", "note": "In HSE06's charge +3 the passivant has left the vacancy's neighbours, and bonds only to O243. That charge's energies and levels are those of the open vacancy with the passivant beside it. Bare: In HSE06 these atoms have left their sites in the clean stack, by up to 1.7 Å: in charge +2, +1 and 0, O208. The energies and levels of such a charge include that rearrangement. Bare: In HSE06's charge +2, +1 and 0 the stack has rebonded well beyond the defect, and an atom over 5 Å away has moved by over 1 Å. Its energy and levels include that rearrangement. With the passivant: In r²SCAN charge +3 lies 1.28 eV lower, by its relaxation alone, once the defect has moved to a site nearby, which isn't counted here. With the passivant: In r²SCAN charge +1 lies 0.20 eV lower, by its relaxation alone, once the defect has moved to a site nearby, which isn't counted here. With the passivant: In HSE06 these atoms have left their sites in the clean stack, by up to 1.7 Å: in charge +3, Al158 and O208. The energies and levels of such a charge include that rearrangement. With the passivant: In HSE06's charge +3 the stack has rebonded well beyond the defect, and an atom over 5 Å away has moved by over 1 Å. Its energy and levels include that rearrangement.", "HSE06": 4.66, "HISS": 5.32, "TASK": 4.33, "r²SCAN": 3.86}], "agreement": {"margin": 0.05, "HISS against HSE06": {"on_each_member's_sign": {"agree": 2, "disagree": 0}, "on_each_pair's_order": {"agree": 1, "disagree": 0}, "mean_difference": 0.64, "mean_absolute_difference_as_percent_of_the_mean_size": 13.2, "mean_absolute_difference_in_changes_between_members_as_percent_of_their_mean_size": 11.4}, "TASK against HSE06": {"on_each_member's_sign": {"agree": 2, "disagree": 0}, "on_each_pair's_order": {"agree": 1, "disagree": 0}, "mean_difference": -0.28, "mean_absolute_difference_as_percent_of_the_mean_size": 5.8, "mean_absolute_difference_in_changes_between_members_as_percent_of_their_mean_size": 28.6}, "r²SCAN against HSE06": {"on_each_member's_sign": {"agree": 2, "disagree": 0}, "on_each_pair's_order": {"agree": 1, "disagree": 0}, "mean_difference": -0.805, "mean_absolute_difference_as_percent_of_the_mean_size": 16.6, "mean_absolute_difference_in_changes_between_members_as_percent_of_their_mean_size": 2.9}}}]}